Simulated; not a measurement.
{"formula": "Ag3SbSe4", "space_group": "I-42m", "property": "lattice thermal conductivity", "of": {"temperature_K": 300}, "method": {"name": "harmonic phonons by finite displacements in r²SCAN+rVV10", "program": "Our DFT code for the forces and phonopy 4.13 for the interpolation, with our own scripts for the force constants and sums", "known_error": "In our tests of r²SCAN, 11 of 136 crystals with a measured structure had an imaginary mode, and in 7 crystals whose lowest mode was at 20i to 73i cm⁻¹, VASP's lay within 9 cm⁻¹ of it."}, "notes": ["The electrons are smeared by 0.15 eV, which weakens any anomaly that comes from the Fermi surface.", "In a metal an imaginary mode can depend on the functional: in our test on a compound without moments, one of about 70i cm⁻¹ in r²SCAN was a real 75 in PBEsol.", "The k-points can move a metal's low modes far: in our tests a denser mesh raised one by half in one metal, and made a large imaginary one real in another.", "The values leave out spin–orbit coupling.", "The remaining notes are on the crystal's structure and ground state.", "r²SCAN+rVV10 puts Cu's and Ag's filled d levels too high, so such a compound's gap is typically 0.6 to 1.1 eV too narrow, and can close."], "values": {"conductivity_W_per_m_K": null}, "structure": {"cell": {"a": 6.04, "c": 11.898}, "sites": [["Ag", "2a", 0, 0, 0], ["Ag", "4d", 0, 0.5, 0.25], ["Sb", "2b", 0, 0, 0.5], ["Se", "8i", 0.2414, 0.2414, 0.3765]], "relaxed_in": "r²SCAN+rVV10", "starting_structure": "a calculated one from the Alexandria database"}, "ground_state": {"method": "r²SCAN+rVV10", "program": "our DFT code", "energy_above_hull_meV_per_atom": 52, "magnetic_order": "none"}, "notes_on_the_results": {"notes": ["No conductivity was calculated, since the Boltzmann equation needs every phonon to be real.", "There are imaginary modes at 2 of the 4 wavevectors that were calculated. The lowest calculated mode is 17i cm⁻¹ at Γ. It has 69% of its kinetic energy on Ag and 30% on Se, and moves the atoms mostly perpendicular to c. Ag moves furthest. So the crystal, as calculated, would probably distort at 0 K, unless zero-point motion prevents it. Heat can make such a structure stable, which harmonic phonons can't show."]}, "run_times": {"this_property": ["Our DFT code, r²SCAN+rVV10 single point (8 atoms, 8×8×8 k-mesh): 37 s on 4 vCPUs (AMD EPYC).", "Our DFT code, r²SCAN+rVV10 single point, 69 runs: from 27 s (8 atoms, 8×8×8 k-mesh) to 3.1 min (16 atoms, 512 k-points) on 16 vCPUs, summing to 1.7 h.", "phonopy, phonon spectrum and thermal properties from given force constants (8 atoms): 1 s on 4 vCPUs (AMD EPYC).", "phonopy, phonon density of states from given force constants (8 atoms): 2 s on 4 vCPUs (AMD EPYC).", "Together these used 28 vCPU-hours."]}}